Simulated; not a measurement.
{"formula": "Ti2ZnIn", "space_group": "P4/mmm", "property": "orbital make-up of the electronic states", "method": {"name": "r²SCAN, with Löwdin's projections of the states", "program": "our DFT code", "known_error": "In our tests on 61 crystals, our DFT code and VASP agreed within 0.05 eV on a centre and 1 point on a share nine times in ten, but another choice of orbitals often changes a share by 10 to 60% of itself, and typically moves a centre by 0.1 eV, or by 0.3 for an early metal's d and 0.7 for a metal's p."}, "notes": ["Our DFT code projects the states on free atoms' orbitals, made orthogonal by Löwdin's method, and our own script averages over energy, so counts and shares are approximate.", "A shell's centre is the mean energy of the middle 80% of its filled states, over all its element's atoms, and its marks are the means around their 10% and 90% points. Its count includes its share of the bonds, so a formally empty shell has one too.", "In our tests against measurement (in arXiv:1505.05245 and arXiv:2007.11150), r²SCAN put the d states of Zn and Cd 1.6 to 3.2 eV too high.", "Energies are from the Fermi level, and states are counted down to −17 eV. A shell may have gaps between its marks, so its centre is a mean and needn't be a level. Weight in a distant band can pull a mark far out, and the centre too.", "Densities of states are of both spins, and are converged to about 5%, except beside narrow peaks and in dips. Those at the Fermi level are averaged over about 0.1 eV, so beside a steep edge they take in its tail.", "The rest of the states lies in shells that aren't named, such as most elements' outer s, or in no orbital, as between the atoms. Most metals' empty p shells aren't projected on, so their neighbours' counts and shares take in part of that weight.", "These states are calculated without spin–orbit coupling, which would split In 5p.", "The remaining notes are on the crystal's structure and ground state.", "r²SCAN can give a metal moments that are too large, or that the real one lacks, and can choose the wrong order."], "values": {"filled_shells": {"Ti 3d": {"electrons_per_atom": 3.0, "centre_eV": -1.58, "lower_mark_eV": -3.9, "upper_mark_eV": -0.5}, "Zn 3d": {"electrons_per_atom": 9.9, "centre_eV": -7.32, "lower_mark_eV": -7.5, "upper_mark_eV": -7.2}, "In 5s": {"electrons_per_atom": 1.3, "centre_eV": -6.39, "lower_mark_eV": -8.5, "upper_mark_eV": -3.3}, "In 5p": {"electrons_per_atom": 2.9, "centre_eV": -2.91, "lower_mark_eV": -6.4, "upper_mark_eV": -0.9}}, "states_at_the_fermi_level_per_eV_per_atom": 0.26, "mean_states_per_eV_per_atom_in_ranges_from_the_fermi_level": {"−1.5 to 0 eV": 0.7, "−0.3 to 0 eV": 0.32, "0 to 0.3 eV": 0.26, "0 to 1.5 eV": 0.85}, "shares_at_the_fermi_level_percent": {"Ti 3d": 77, "In 5p": 13, "Zn 3d": 1, "the rest": 10}, "states_at_the_fermi_level_per_eV_per_atom_of_its_element": {"Ti 3d": 0.39, "Zn 3d": 0.008, "In 5s": 0.002, "In 5p": 0.13}}, "structure": {"cell": {"a": 4.032, "c": 4.271}, "sites": [["Ti", "2e", 0, 0.5, 0.5], ["Zn", "1a", 0, 0, 0], ["In", "1c", 0.5, 0.5, 0]], "relaxed_in": "r²SCAN", "starting_structure": "a calculated one from the Alexandria database"}, "ground_state": {"method": "r²SCAN", "program": "our DFT code", "energy_above_hull_meV_per_atom": 0, "magnetic_order": "antiferromagnetic"}, "notes_on_the_results": {"notes": ["Within 1.5 eV of the Fermi level the density of states, per eV and atom and averaged over about 0.1 eV, is highest (1.37) at the upper end of that range. Within 1.5 eV of the Fermi level it is lowest (0.26) at the Fermi level."]}, "run_times": {"this_property": ["Our DFT code, r²SCAN single point with density of states (8 atoms, 324 k-points, 2,048-point k-mesh for the density of states, spin-polarised): 16 s on 16 vCPUs (AMD EPYC)."]}}